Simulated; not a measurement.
{"formula": "Zr6CoRh", "space_group": "I4/mmm", "property": "plasma frequency and Fermi velocity", "method": {"name": "r²SCAN", "program": "The DFT code and BoltzTraP2 26.3.1", "known_error": "In our tests on 28 metals, its plasma frequencies missed the measured ones by 13% in the median and were mostly too high, most of all in the magnets Fe and FeSn, at 1.7 and 2.6 times the measured."}, "notes": ["BoltzTraP2 interpolated the bands from 117 irreducible k-points. The sums over the Fermi surface are at 300 K, without spin–orbit coupling. The plasma frequency is Drude's, unscreened. All electrons are taken to have one mean free path λ, which isn't calculated. Correlations that make electrons heavier are left out.", "These are the figures of the magnetic order that is given, and can change much with that order.", "The remaining notes are on the crystal's structure and ground state.", "r²SCAN puts the magnetic metals Cr, Fe and Co too low in energy beside many of their compounds, so one that has been made can seem unstable, most of all where that element is among its competing phases.", "r²SCAN can give a metal moments that are too large, or that the real one lacks, and can choose the wrong order."], "caution": "The crystal's structure or ground state is in some doubt; see the notes after the results.", "structure": {"cell": {"a": 4.622, "c": 15.019}, "sites": [["Zr", "4e", 0, 0, 0.2488], ["Zr", "8g", 0, 0.5, 0.1079], ["Co", "2a", 0, 0, 0], ["Rh", "2b", 0, 0, 0.5]], "relaxed_in": "r²SCAN", "starting_structure": "a calculated one from the Alexandria database"}, "values": {"plasma_frequency_eV": 3.48, "rms_fermi_velocity_1e5_m_per_s": 3.71, "resistivity_times_mean_free_path_1e-16_ohm_m2": 16.2, "lowest_plasma_frequency_eV": 2.97, "highest_plasma_frequency_eV": 3.71, "resistivity_times_mean_free_path_along_best_axis_1e-16_ohm_m2": 14.2, "resistivity_times_mean_free_path_along_worst_axis_1e-16_ohm_m2": 22.4, "spin_polarisation_of_current_percent": -9}, "ground_state": {"method": "r²SCAN", "program": "dft", "energy_above_hull_meV_per_atom": 29, "magnetic_order": "ferromagnetic", "kind_of_order_is_decided_in_this_method": false}, "notes_on_the_results": {"notes": ["The plasma frequency is 3.71 eV in the ab plane and 2.97 along c, with a root mean square of 3.48.", "The resistivity times λ is 14.2 × 10⁻¹⁶ Ω m² in the ab plane and 22.4 along c, with a harmonic mean of 16.2.", "The mean plasma frequency is 2.35 eV for the majority spin and 2.57 eV for the minority spin, which add in squares. In these sums the two spins have 0.27 and 0.40 states per eV and atom, with root-mean-square velocities of 3.93 and 3.55 × 10⁵ m/s. With one relaxation time, the current's spin polarisation is 9%, in favour of the minority spin.", "The remaining notes are on the crystal's structure and ground state.", "The magnetic order is undecided, since the lowest states are too close to rank with confidence."]}, "run_times": {"this_property": ["r²SCAN single point with band energies, 3 runs (8 atoms, 576 k-points, spin-polarised): from 14 s (bands at 60 k-points) to 21 s (bands at 320 k-points) on 16 vCPUs (AMD EPYC), summing to 52 s.", "BoltzTraP2, band interpolation and Boltzmann transport, 2 runs (8 atoms, 17 bands): 4 s (60 irreducible k-points) and 4 s (117 irreducible k-points) on 4 vCPUs (Intel Xeon).", "Together these used 14 vCPU-minutes."]}}